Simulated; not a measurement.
{"formula": "CaSnO3", "space_group": "R-3", "property": "Seebeck coefficient against doping and temperature", "of": {"carriers": "electrons"}, "method": {"name": "Boltzmann equation at a constant relaxation time, on HSE06's bands with spin–orbit coupling, as our own script fitted them to its levels and r²SCAN's", "program": "The DFT code and BoltzTraP2 26.3.1"}, "notes": ["BoltzTraP2 interpolated the bands from 330 k-points that symmetry leaves distinct, and misses further points near the edges by about 3 meV.", "Each mass is that of one parabolic band with as many electrons and the same conductivity or Seebeck coefficient.", "The values without an axis are for grains of all orientations side by side.", "While one sign of carrier conducts, the coefficient depends on how the relaxation time changes with energy, and not on its length. The second set of values has scattering in proportion to the density of states, which in doped crystals missed measurements by more, nearly always falling short, and sometimes had the wrong sign.", "The highest power factor is sought among the dopings of 10¹⁷ to 10²¹ per cm³ that give the coefficient the carriers' own sign, and leave the Fermi level within 0.5 eV of the gap.", "Doping only moves the Fermi level in the static crystal's bands, which is crude at 10²¹ per cm³. Phonon drag and polarons are left out, and whether the crystal can be so doped or so heated isn't calculated.", "The remaining notes are on the crystal's structure and ground state.", "A real form can lie above another if it is made at high pressure or temperature. DFT can also misrank two forms, as r²SCAN puts rutile above anatase, and hcp Co above bcc.", "The gap in r²SCAN is typically 20 to 30% too narrow, by our tests."], "caution": "Some of these results are doubtful; see the notes after them.", "values": {"net_doping_per_cm3": [1e+18, 1e+19, 1e+20, 1e+21], "seebeck_coefficient_microvolt_per_K": {"300 K": [-371, -183, -54, null], "600 K": [-461, -267, -102, null], "900 K": [-515, -319, -141, null]}, "seebeck_coefficient_with_scattering_by_density_of_states_microvolt_per_K": {"300 K": [-321, -142, -33, null], "600 K": [-411, -220, -67, null], "900 K": [-463, -268, -98, null]}, "seebeck_coefficient_by_axis_microvolt_per_K": {"a": {"300 K": [-371, -184, -54, null], "600 K": [-461, -267, -102, null], "900 K": [-515, -319, -141, null]}, "c": {"300 K": [-370, -183, -54, null], "600 K": [-460, -266, -101, null], "900 K": [-514, -318, -140, null]}}, "conductivity_over_relaxation_time_1e18_per_ohm_m_s": {"300 K": [0.072, 0.71, 6.7, null], "600 K": [0.07, 0.69, 6.6, null], "900 K": [0.067, 0.67, 6.4, null]}, "conductivity_over_relaxation_time_by_axis_1e18_per_ohm_m_s": {"a": {"300 K": [0.077, 0.76, 7.2, null], "600 K": [0.075, 0.74, 7.1, null], "900 K": [0.072, 0.72, 6.9, null]}, "c": {"300 K": [0.062, 0.62, 5.7, null], "600 K": [0.06, 0.6, 5.6, null], "900 K": [0.058, 0.57, 5.5, null]}}, "fermi_level_above_the_conduction_band_bottom_eV": {"300 K": [-0.04, 0.03, 0.19, null], "600 K": [-0.15, -0.02, 0.18, null], "900 K": [-0.27, -0.08, 0.16, null]}, "conductivity_mass_in_electron_masses": {"300 K": [0.39, 0.39, 0.42, null], "600 K": [0.4, 0.41, 0.43, null], "900 K": [0.42, 0.42, 0.44, null]}, "seebeck_mass_in_electron_masses": {"300 K": [0.38, 0.39, 0.39, null], "600 K": [0.39, 0.39, 0.4, null], "900 K": [0.39, 0.39, 0.4, null]}, "highest_power_factor_over_relaxation_time_1e10_W_per_m_K2_s": {"300 K": 2.6, "600 K": 7.1, "900 K": 13}, "doping_at_that_power_factor_per_cm3": {"300 K": 2e+19, "600 K": 6e+19, "900 K": 1e+20}, "seebeck_coefficient_at_that_power_factor_microvolt_per_K": {"300 K": -130, "600 K": -134, "900 K": -136}, "gap_of_these_bands_eV": 4.8}, "structure": {"cell": {"a": 5.502, "c": 15.3}, "sites": [["Ca", "6c", 0, 0, 0.1376], ["Sn", "6c", 0, 0, 0.3456], ["O", "18f", 0.0195, 0.3885, 0.924]], "relaxed_in": "r²SCAN", "starting_structure": "a measured one from the Crystallography Open Database"}, "ground_state": {"method": "r²SCAN", "program": "dft", "energy_above_hull_meV_per_atom": 13, "magnetic_order": "none"}, "notes_on_the_results": {"notes": ["The bands are r²SCAN's, corrected by a fit to HSE06's own levels at 54 k-points. Near the edges the fit misses a point that is left out of it by about 5 meV, on average.", "The bands have a gap of 4.80 eV, against a gap of 3.80 eV in r²SCAN with spin–orbit coupling.", "Within 0.3 eV of their bottom, the conduction bands have minima at Γ (one valley). Near the valence band's top the fit misses one of HSE06's own levels by 27 meV.", "A null Seebeck coefficient at one doping is where the Fermi level would lie over 0.5 eV beyond the gap, which wasn't calculated.", "The remaining notes are on the crystal's structure and ground state.", "The crystal lies 13 meV per atom above another structure of this formula, a measured one (COD 9015404) in space group Pnma."], "on_the_method": {"known_error": "In our only tests with gaps over 1 eV in r²SCAN, on three oxides and TiCoSb, whose gaps reach 2.2 eV, it fell short of all 14 measured coefficients, typically by a third."}}, "run_times": {"this_property": ["r²SCAN+SOC single point with band energies, 6 runs (10 atoms, 4×4×4 k-mesh): from 6 s (bands at 15 k-points) to 17 s (bands at 134 k-points) on 16 vCPUs (AMD EPYC), summing to 71 s.", "r²SCAN+SOC single point with band energies (10 atoms, 4×4×4 k-mesh, bands at 6 k-points): 14 s on 4 vCPUs (AMD EPYC).", "Gaussian-process model of a hybrid's correction to the bands, 3 runs: 2 to 3 s each on 4 vCPUs (AMD EPYC), summing to 7 s.", "HSE06+SOC single point with band energies, 2 runs (10 atoms, 3×3×3 k-mesh, light settings): 57 s (bands at 28 k-points) and 1.8 min (bands at 20 k-points) on 16 vCPUs (AMD EPYC).", "BoltzTraP2, band interpolation and Boltzmann transport (10 atoms, 12 bands, 330 irreducible k-points): 9 s on 4 vCPUs (AMD EPYC).", "BoltzTraP2, band interpolation and search for valleys (10 atoms, 12 bands, 330 irreducible k-points): 6 s on 4 vCPUs (AMD EPYC).", "Together these used 66 vCPU-minutes."]}}